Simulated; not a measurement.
{"series": "F on the dangling bonds in a stack of Al₂O₃ on In-terminated InP(001)", "what_changes": "the site", "about": "These values are gathered from the members' own records, and the series may have further members that aren't given here. A pair of members is compared in the methods that have both. The methods disagree on it if two put it in opposite orders, each by more than any stated margin, and it's otherwise too close to tell if one is within that margin. Signs are counted likewise. A percentage is null where the mean size is within the margin. Agreement between methods doesn't show that they're right.", "quantities": [{"quantity": "the binding energy against the free atoms or radicals, in eV, with the Fermi level at mid-gap in InP", "methods_and_checks": ["Plane-wave PAW DFT, with waves that fade out about a cutoff of 510 eV and end at 561, the one k-point (¼, ¼, ¼) and 0.01 eV of Gaussian smearing. The meta-GGA r²SCAN and the screened hybrid HSE06 each relaxed all the atoms, at a fixed lattice. The learned potential PET-MAD proposed the forms. Each defect is in its lowest held charge, and a group such as OH is whole unless a note says otherwise. A layer's band edges are calculated apart, in the same functional on a k-mesh, and lined up by the potential at its inner atoms. They are the bulk material's, and lack a thin layer's confinement, though a monolayer's are those of the lone sheet. A crystal's have r²SCAN's shift from spin–orbit coupling, which nothing else has, and a glass's lie in the tails of its bands. Against 10 measured activation energies of H₂'s reaction with dangling bonds and of the H's loss, with zero-point terms, HSE06 was 0.35 eV off on average (16% of their size). That missed our marks, but beat predicting no change between like cases. The others' mean misses were: HISS 0.36 eV (17%), r²SCAN 0.39 eV (18%). At the Si and Ge of a channel, its barriers counted from H₂ in the gas were on average 0.33 eV too low (21%), and its energies to free an H atom 0.48 eV too high (18%). Some of the measured barriers count from H₂ dissolved in the oxide, which could move that first error by 0.1 eV (6%) either way. Those are all in Si, SiGe, SiC or SiO₂, and no other material's, passivant's or step's energy was checked. r²SCAN's anharmonic X–H stretches were on average 2.6% from 12 measured ones, some of them on free surfaces. That failed our check, as it did no better between like cases than predicting no change. Against 10 measured levels of dangling bonds at Si and SiC under SiO₂, HSE06 was 0.58 eV off on average (28% of the gap). That failed our check, as it did no better between like cases than predicting no change. On Si its +1/0 levels were on average 0.31 eV too low (28%), and its 0/−1 levels 0.13 eV too high (12%). On SiC those of a C adatom over a second-layer C, which may not be the measured centre, were 2.01 eV too high (62%). Against 46 measured levels of main-group defects in bulk crystals, placed in the middle of such stacks' channels, HSE06 gave a value for 43, and was 0.13 eV off on average (7% of the gap). That missed our marks, but beat predicting no change between like cases. Against 24 measured levels of transition metals placed likewise, HSE06 was 0.18 eV off on average (13% of the gap). That passed our check. Against 9 measured levels in insulators, which are less surely assigned, HSE06 gave a value for 7, and was 0.54 eV off on average (8% of the insulator's calculated gap), mostly too low. That missed our marks, but beat predicting no change between like cases. Against 36 measured valence offsets at insulators, HSE06 was 0.73 eV off on average (36% of their size), mostly too low. That missed our marks, but beat predicting no change between like cases. HSE06's isotropic hyperfine couplings were a median of 22% from 9 measured ones. That missed our marks, but beat predicting no change between like cases. For Al₂O₃ on In-terminated InP(001), the HSE06 barrier for electrons from the valence edge of InP into amorphous Al₂O₃, as a mean over its interfaces, is 0.16 eV (4%) over the median of 2 laboratories' measurements, which span 0.6 eV. On Al₂O₃ on In-terminated InP(001): The disorder of so small a cell leaves a built-in field of about 0.5 V/nm in the film, in HSE06, which shifts its levels with depth."], "members": [{"member": "a dangling bond on In, backed by two P and one O, at H114, 0.4 Å into the InP from interface 1, the upper cation-terminated (001) face of InP under Al₂O₃", "note": "At mid-gap HSE06 has the charge +1 when bare, and 0 with the passivant. The stack was built round an H atom at this site, so a larger passivant may have less room than one that was there as the insulator grew. In HSE06 the passivant isn't only a cap, as it also bonds to other atoms: in charge 0, In99. Such a charge's energies aren't those of one bond. Bare: In HSE06's charge +1 the stack has rebonded well beyond the defect, and an atom over 5 Å away has moved by over 1 Å. Its energy and levels include that rearrangement.", "HSE06": 4.42, "HISS": 4.54, "r²SCAN": 4.83}, {"member": "a dangling bond on In, backed by two P and one O, at H122, 0.3 Å into the InP from interface 2, the lower cation-terminated (001) face of InP under Al₂O₃", "note": "At mid-gap HSE06 has the charge +1 when bare, and 0 with the passivant. The stack was built round an H atom at this site, so a larger passivant may have less room than one that was there as the insulator grew. In HSE06 the passivant isn't only a cap, as it also bonds to other atoms: in charge 0, In5. Such a charge's energies aren't those of one bond. Bare: In HSE06's charge +1 every held start rebonded, so that the defect left the site at which it was made, or spread into the glass. A level to a charge that stayed includes that rearrangement, which needn't be undone when the carrier returns.", "HSE06": 4.49, "HISS": 4.65, "r²SCAN": 4.91}], "agreement": {"margin": 0.05, "all methods": {"on_each_member's_sign": {"agree": 2, "disagree": 0}, "on_each_pair's_order": {"agree": 1, "disagree": 0}}, "HISS against HSE06": {"on_each_member's_sign": {"agree": 2, "disagree": 0}, "on_each_pair's_order": {"agree": 1, "disagree": 0}, "mean_difference": 0.14, "mean_absolute_difference_as_percent_of_the_mean_size": 3.1, "mean_absolute_difference_in_changes_between_members_as_percent_of_their_mean_size": 57.1}, "r²SCAN against HSE06": {"on_each_member's_sign": {"agree": 2, "disagree": 0}, "on_each_pair's_order": {"agree": 1, "disagree": 0}, "mean_difference": 0.415, "mean_absolute_difference_as_percent_of_the_mean_size": 9.3, "mean_absolute_difference_in_changes_between_members_as_percent_of_their_mean_size": 14.3}}}, {"quantity": "the energy that passivation takes up, in eV, with atoms exchanged with their elements and the Fermi level at mid-gap in InP", "methods_and_checks": ["Plane-wave PAW DFT, with waves that fade out about a cutoff of 510 eV and end at 561, the one k-point (¼, ¼, ¼) and 0.01 eV of Gaussian smearing. The meta-GGA r²SCAN and the screened hybrid HSE06 each relaxed all the atoms, at a fixed lattice. The learned potential PET-MAD proposed the forms. Each defect is in its lowest held charge, and a group such as OH is whole unless a note says otherwise. A layer's band edges are calculated apart, in the same functional on a k-mesh, and lined up by the potential at its inner atoms. They are the bulk material's, and lack a thin layer's confinement, though a monolayer's are those of the lone sheet. A crystal's have r²SCAN's shift from spin–orbit coupling, which nothing else has, and a glass's lie in the tails of its bands. Against 10 measured activation energies of H₂'s reaction with dangling bonds and of the H's loss, with zero-point terms, HSE06 was 0.35 eV off on average (16% of their size). That missed our marks, but beat predicting no change between like cases. The others' mean misses were: HISS 0.36 eV (17%), r²SCAN 0.39 eV (18%). At the Si and Ge of a channel, its barriers counted from H₂ in the gas were on average 0.33 eV too low (21%), and its energies to free an H atom 0.48 eV too high (18%). Some of the measured barriers count from H₂ dissolved in the oxide, which could move that first error by 0.1 eV (6%) either way. Those are all in Si, SiGe, SiC or SiO₂, and no other material's, passivant's or step's energy was checked. r²SCAN's anharmonic X–H stretches were on average 2.6% from 12 measured ones, some of them on free surfaces. That failed our check, as it did no better between like cases than predicting no change. Against 10 measured levels of dangling bonds at Si and SiC under SiO₂, HSE06 was 0.58 eV off on average (28% of the gap). That failed our check, as it did no better between like cases than predicting no change. On Si its +1/0 levels were on average 0.31 eV too low (28%), and its 0/−1 levels 0.13 eV too high (12%). On SiC those of a C adatom over a second-layer C, which may not be the measured centre, were 2.01 eV too high (62%). Against 46 measured levels of main-group defects in bulk crystals, placed in the middle of such stacks' channels, HSE06 gave a value for 43, and was 0.13 eV off on average (7% of the gap). That missed our marks, but beat predicting no change between like cases. Against 24 measured levels of transition metals placed likewise, HSE06 was 0.18 eV off on average (13% of the gap). That passed our check. Against 9 measured levels in insulators, which are less surely assigned, HSE06 gave a value for 7, and was 0.54 eV off on average (8% of the insulator's calculated gap), mostly too low. That missed our marks, but beat predicting no change between like cases. Against 36 measured valence offsets at insulators, HSE06 was 0.73 eV off on average (36% of their size), mostly too low. That missed our marks, but beat predicting no change between like cases. HSE06's isotropic hyperfine couplings were a median of 22% from 9 measured ones. That missed our marks, but beat predicting no change between like cases. For Al₂O₃ on In-terminated InP(001), the HSE06 barrier for electrons from the valence edge of InP into amorphous Al₂O₃, as a mean over its interfaces, is 0.16 eV (4%) over the median of 2 laboratories' measurements, which span 0.6 eV. On Al₂O₃ on In-terminated InP(001): The disorder of so small a cell leaves a built-in field of about 0.5 V/nm in the film, in HSE06, which shifts its levels with depth."], "members": [{"member": "a dangling bond on In, backed by two P and one O, at H114, 0.4 Å into the InP from interface 1, the upper cation-terminated (001) face of InP under Al₂O₃", "note": "At mid-gap HSE06 has the charge +1 when bare, and 0 with the passivant. The stack was built round an H atom at this site, so a larger passivant may have less room than one that was there as the insulator grew. In HSE06 the passivant isn't only a cap, as it also bonds to other atoms: in charge 0, In99. Such a charge's energies aren't those of one bond. Bare: In HSE06's charge +1 the stack has rebonded well beyond the defect, and an atom over 5 Å away has moved by over 1 Å. Its energy and levels include that rearrangement.", "HSE06": -3.64, "HISS": -3.89, "r²SCAN": -3.97}, {"member": "a dangling bond on In, backed by two P and one O, at H122, 0.3 Å into the InP from interface 2, the lower cation-terminated (001) face of InP under Al₂O₃", "note": "At mid-gap HSE06 has the charge +1 when bare, and 0 with the passivant. The stack was built round an H atom at this site, so a larger passivant may have less room than one that was there as the insulator grew. In HSE06 the passivant isn't only a cap, as it also bonds to other atoms: in charge 0, In5. Such a charge's energies aren't those of one bond. Bare: In HSE06's charge +1 every held start rebonded, so that the defect left the site at which it was made, or spread into the glass. A level to a charge that stayed includes that rearrangement, which needn't be undone when the carrier returns.", "HSE06": -3.71, "HISS": -4.0, "r²SCAN": -4.06}], "agreement": {"margin": 0.05, "all methods": {"on_each_member's_sign": {"agree": 2, "disagree": 0}, "on_each_pair's_order": {"agree": 1, "disagree": 0}}, "HISS against HSE06": {"on_each_member's_sign": {"agree": 2, "disagree": 0}, "on_each_pair's_order": {"agree": 1, "disagree": 0}, "mean_difference": -0.27, "mean_absolute_difference_as_percent_of_the_mean_size": 7.3, "mean_absolute_difference_in_changes_between_members_as_percent_of_their_mean_size": 57.1}, "r²SCAN against HSE06": {"on_each_member's_sign": {"agree": 2, "disagree": 0}, "on_each_pair's_order": {"agree": 1, "disagree": 0}, "mean_difference": -0.34, "mean_absolute_difference_as_percent_of_the_mean_size": 9.3, "mean_absolute_difference_in_changes_between_members_as_percent_of_their_mean_size": 28.6}}}]}